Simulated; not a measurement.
{"formula": "Sr2InIrO6", "space_group": "P2_1/c", "property": "surface energy and band edges", "of": {"face": "(0 1 1)", "termination": "half a plane of In, with O at 0.84 Å beneath it as cut"}, "method": {"name": "r²SCAN on a slab, with HSE06 for the band edges that are marked so", "program": "dft", "known_error": "Magnets with a gap are untested, and on ten faces of other crystals ionisation energies were on average 0.8 eV too low in r²SCAN and 0.4 eV off in HSE06, and up to 1.7 and 1.1 too low."}, "notes": ["The slab was started in the crystal's magnetic order, and no other was tried at the face.", "The band edges are the crystal's own, and leave out the face's states in the gap.", "The moments are sizes, for each element's outermost atoms, however deep those lie. Each is within a sphere whose radius is about 0.4 of its atom's shortest bond, so a change in that bond at the face changes the value by that alone.", "The cut leaves half of one plane on each side, and a face that ends in a whole plane can have very different values.", "The slab's atoms weren't shaken in DFT, so any distortion that orders the orbitals at the face may have been missed. In our tests with a U on six faces whose ions have a choice of orbitals, shaking lowered two surface energies, by 12 and 23%.", "The slab is bare and stoichiometric. A learned potential (PET-OMat) chose its cut and starting positions, from which r²SCAN relaxed it, with its middle held. A reconstruction may have been missed.", "The values leave out spin–orbit coupling.", "The remaining notes are on the crystal's structure and ground state.", "The magnetic orders were compared without spin–orbit coupling, which is strong on Ir, and can change which is lowest.", "r²SCAN can choose the wrong magnetic order, or give one to a crystal that really has none."], "caution": "The crystal's structure or ground state is in some doubt; see the notes after the results.", "structure": {"cell": {"a": 5.687, "b": 5.718, "c": 9.832, "beta": 124.75}, "sites": [["Sr", "4e", 0.2568, 0.033, 0.751], ["In", "2a", 0, 0, 0], ["Ir", "2d", 0.5, 0, 0.5], ["O", "4e", 0.1863, 0.0202, 0.2589], ["O", "4e", 0.2673, 0.702, 0.0343], ["O", "4e", 0.3369, 0.2233, 0.0429]], "relaxed_in": "r²SCAN", "starting_structure": "a calculated one from the Alexandria database", "slab": {"atoms": 200, "thickness_A": 23.3, "surface_cell": {"a": 11.37, "b": 11.37, "gamma": 119.5}}}, "values": {"surface_energy_J_per_m2": 1.16, "ionisation_energy_eV": 4.54, "electron_affinity_eV": 4.29, "ionisation_energy_hse06_eV": 5.21, "electron_affinity_hse06_eV": 3.75, "gap_at_face_eV": 0.15, "empty_surface_states_below_conduction_bottom_eV": 0.1, "tensile_surface_stress_averaged_over_directions_N_per_m": 0.8, "outer_atoms_move_out_from_slab_middle_A": {"In": 0.07}, "moment_within_spheres_of_topmost_atoms_μB": {"Ir": 0.99}, "their_moment_within_spheres_in_the_crystal_μB": {"Ir": 0.82}}, "ground_state": {"method": "r²SCAN", "program": "dft", "energy_above_hull_meV_per_atom": 4, "magnetic_order": "antiferromagnetic"}, "notes_on_the_results": {"notes": ["The cut breaks 14.2 Sr–O (2.50 to 2.85 Å) and 10.7 In–O (2.13 to 2.18 Å) bonds per nm², besides 3.6 Sr–O (3.19 Å) contacts, for the two new faces together.", "Another cut of this face gives 1.23 J/m², as the mean of its two sides.", "The remaining notes are on the crystal's structure and ground state.", "The ground state's band edges weren't searched for again with spin–orbit coupling, so its gap with that may be too wide.", "Without a U, the gap in r²SCAN of a compound with moments on an open d shell can be several times too narrow.", "By the formula's charges, its Ir has four 5d electrons, and in an octahedron spin–orbit coupling usually leaves such an ion with no moment (J = 0). So the real crystal may well have no moments on Ir, and no order of them. In our tests K₂OsBr₆ and Ba₂YIrO₆ kept their moments even with the coupling, though both are really non-magnetic (Warzanowski et al., doi:10.1103/PhysRevB.108.125120, 2023; and Hammerath et al., arXiv:1707.06027, 2017)."]}, "run_times": {"this_property": ["The learned potential PET-OMat, first guess at the structure, which DFT may not use (40 atoms): 11 s on 4 vCPUs (AMD EPYC).", "The learned potential PET-OMat, screening and relaxations of candidate slabs, 4 runs: from 2.9 min (at most 96 atoms, 1 face) to 17 min (at most 200 atoms, 8 faces) on 16 vCPUs (AMD EPYC), summing to 30 min.", "r²SCAN single point, 19 runs (spin-polarised): from 28 s (40 atoms, 72 k-points) to 19 min (200 atoms, 9 k-points, cell with vacuum) on 16 vCPUs, summing to 87 min.", "r²SCAN single point, 3 runs (200 atoms, 25 k-points, spin-polarised, cell with vacuum): 23 to 34 min each on 32 vCPUs (Intel Xeon), summing to 83 min.", "r²SCAN relaxation in a fixed cell, 10 runs (spin-polarised, cell with vacuum): from 3.5 min (120 atoms, 4 k-points, 7 steps) to 11 min (120 atoms, 16 k-points, 5 steps) on 16 vCPUs, summing to 66 min.", "r²SCAN relaxation in a fixed cell, 2 runs (200 atoms, 16 k-points, spin-polarised, cell with vacuum, 7 steps): 17 to 41 min each on 32 vCPUs.", "r²SCAN single point with band energies, 2 runs (200 atoms, 25 k-points, bands at 14 k-points, spin-polarised, cell with vacuum): 23 to 24 min each on 32 vCPUs (AMD EPYC).", "r²SCAN single point with band energies, 5 runs (spin-polarised): from 15 s (40 atoms, 16 k-points, bands at 1 k-point) to 12 min (120 atoms, 16 k-points, bands at 20 k-points, cell with vacuum) on 16 vCPUs, summing to 33 min.", "HSE06 single point with band energies (40 atoms, 16 k-points, bands at 1 k-point, spin-polarised): 73 s on 32 vCPUs (AMD EPYC).", "HSE06 single point (120 atoms, 4 k-points, spin-polarised, cell with vacuum): 21 min on 32 vCPUs (Intel Xeon).", "HSE06 single point, 4 runs (4 k-points, spin-polarised, cell with vacuum): from 5.7 min (80 atoms) to 16 min (120 atoms) on 16 vCPUs, summing to 37 min.", "Together these used 179 vCPU-hours.", "These runs were for 5 cuts of its faces together."]}}